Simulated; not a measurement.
{"fragment": "Si3H8", "formula": "Si3H8", "covered_by": "C6H6*, 3 in the cell, or 1.8 a nm²", "abbreviations": {"C6H6": "benzene, C6H6"}, "face": "tetragonal MoSi₂(112)", "about": "Part of a network of reactions for the thermal atomic layer deposition of MoSi2 on itself. The slab was cut from the crystal at rev-vdW-DF2's lattice (a = 3.215, c = 7.867 Å), and is 8.3 Å thick, with its lowest 57% of atoms held and Si outermost. In rev-vdW-DF2 it had the lowest surface energy of 19 endings of 9 low-index faces that aren't polar, each in its smallest cell, at chemical potentials midway between those of the film's equilibria with its two neighbouring solids. In rev-vdW-DF2's tests of this slab with Cl, CO and an adatom, a finer k-mesh than the energies' moved an energy of adsorption by up to 0.02 eV (1.8%), a wider cell (where the site was the same) by 0.03 eV (2.3%), and more held layers by 0.09 eV (7.4%), where the percentages are of those energies' mean size. Its outer atoms shift off their symmetric places, in patterns that lie within 0.02 eV a cell of one another. The film is taken to be this form of the crystal, though it may grow in another, or be amorphous.", "method": "Plane-wave PAW DFT in our DFT code. rev-vdW-DF2 made the structures and vibrations, from starts that learned potentials proposed, and r²SCAN+rVV10, optB88-vdW and RPBE are single points on those structures. optB88-vdW is close kin to rev-vdW-DF2, so their agreement shows little. RPBE has no dispersion, so it binds large fragments too weakly, to the slab and to each other. A star marks what is adsorbed. Energies are electronic, with no zero-point energy unless they say so. PET-MAD ran with D3 dispersion. The slab is Mo32Si80, with its lowest 64 atoms held, in a cell of 1.65 nm² by 27.5 Å, with a dipole correction. Its k-mesh is 2×2 shifted for structures and 2×2 shifted for energies, which are extrapolated from a Gaussian smearing of 0.2 eV. Each energy had a search for lower electronic states. rev-vdW-DF2's also tested for a magnet, and the other methods have spin only where it found one. In a bond or a structure the slab's atoms are marked (s) and the layer's (l), and z is from the slab's highest atom under the layer alone. Atoms count as bonded within 1.22 times the sum of their covalent radii plus 0.1 Å, and hollows of different stacking aren't told apart. Wavenumbers are with the slab held still, so by the reduced mass the stretch of a bond to one of its atoms is too low, by up to about half where that atom is much the lighter. The layer is held still too, so the stretch of a heavy atom's bond to one of its light atoms can be several times too low. The layer's copies are spectators, and whatever the equation names is added to them. Every structure has that same count, which stay whole on the slab but are arranged anew, and its energy is taken against the layer alone, as its own search arranged it, which needn't be the lowest way. What is added can squeeze the spectators into the rest of a small cell, which can cost more than on a wide face at this coverage. Only a metal atom that is added, bare or in a complex, may bond to spectators, and not if one of its ligands is their like. Any other bond to one counts as another species, and so as another step. Whether such a layer would form, or last at a process's temperature, isn't tested here.", "the_layer_alone_in_rev-vdW-DF2": {"copies_by_their_bonds": {"C to 1 Si (×2)": 3}}, "known_errors": ["Against 9 binding energies of H, O and small molecules on Ru, Rh and Ir, derived from measurements, the mean absolute error was 0.33 eV (29% of the mean size) in rev-vdW-DF2, 0.49 (43%) in r²SCAN+rVV10, 0.33 (29%) in optB88-vdW and 0.29 (25%) in RPBE. In rev-vdW-DF2, all of them were too strong. RPBE's error is mostly that of NH₃ and two alkanes, which it binds too weakly or not at all. In rev-vdW-DF2, 7 differences between them of over 0.2 eV (0.61 on average) were 25% off, and 100% had the right sign. So rev-vdW-DF2 missed our pass mark (0.2 eV and 25%, with differences under 50% off and 85% right in sign). Trends between faces are barely tested. No measured case had a halogen, a precursor or a large ligand, or was on Mo or a compound.", "That check is of clean faces. Among spectators only two values were checked, water's binding among O on Ru and CO's barrier to burning among O on Rh (with 0.44 of a layer, against the measured 0.5), and the mean absolute error was 0.18 eV (20% of the mean size) in rev-vdW-DF2, 0.33 (37%) in r²SCAN+rVV10, 0.18 (21%) in optB88-vdW and 0.27 (30%) in RPBE. These are too few for a pass.", "A lower arrangement may exist. A fragment that is no step's reactant has seldom had such a start.", "Of 161 random states and tops on covered faces, a search twice as long from another seed found one lower by over 0.1 eV for 29 (18%), by 1.12 eV at most, and only a higher one for 25. It found one for 1 of the 2 that had none.", "In 14 random cases with no spin in the narrower cells, VASP's r²SCAN+rVV10 gave the saddles' heights over their two ends within 0.008 eV of this program's on average (1.0% of their mean size), and 0.04 eV at worst."], "search": "The learned potential PET-MAD relaxed 112 starts, and then 64 changes to the lowest. The starts brought the free molecule down onto the layer or into a hole in it, or took its poses from the clean face, so a lower form may lie behind a barrier. Some were set aside, as a spectator rose out of contact with the slab (17 starts). Another learned potential relaxed the lowest again. DFT relaxed 5 of the proposed structures.", "reaction": "Si3H8(g) → Si3H8*", "its_energy_eV": {"covered": {"rev-vdW-DF2": -0.68, "r²SCAN+rVV10": -0.63, "optB88-vdW": -0.84, "RPBE": 0.38, "range": "1.22 eV, 193% of their mean size (0.21 eV without RPBE)", "signs": "differ, but only by RPBE's"}, "clean": {"rev-vdW-DF2": -0.55, "r²SCAN+rVV10": -0.53, "optB88-vdW": -0.64, "RPBE": 0.28}}, "rise_from_the_clean_face_eV": {"rev-vdW-DF2": -0.14, "r²SCAN+rVV10": -0.1, "optB88-vdW": -0.2, "RPBE": 0.1, "range": "0.30 eV, 222% of their mean size (0.10 eV without RPBE)", "signs": "differ, but only by RPBE's"}, "in_rev-vdW-DF2": {"bonded": "it lies clear of the slab", "bonded_on_the_clean_face": "no bond to the slab", "bonds_to_the_slab_Å": "none, and the nearest contact is 2.97 Å", "own_bonds_Å": {"Si1–H2": 1.5, "Si1–H3": 1.5, "Si1–H4": 1.5, "Si1–Si5": 2.35, "Si5–H6": 1.5, "Si5–H7": 1.5, "Si5–Si8": 2.34, "Si8–H9": 1.5, "Si8–H10": 1.49, "Si8–H11": 1.5}, "bader_charge_e": -0.03, "bader_charges_e": {"Si1": 1.93, "Si5": 1.25, "Si8": 1.94}, "work_function_eV": {"the_layer_alone": 4.27, "with_it": 4.28}, "wavenumbers_cm-1": "40 45 47 59 65 71 103 124 133 293 372 410 421 450 539 561 675 684 829 842 883 900 909 912 917 2090 2123 2125 2130 2140 2142 2145 2151", "to_the_nearest_spectators_Å": ["H11–H(l) 2.35", "Si5–H(l) 3.19", "Si1–H(l) 4.92"], "structure_Å": "Si1 0.00 0.00 3.42; H2 1.25 0.31 4.19; H3 -1.11 0.84 3.97; H4 0.22 0.38 1.99; Si5 -0.58 -2.27 3.64; H6 0.29 -3.12 2.75; H7 -0.33 -2.69 5.05; Si8 -2.84 -2.61 3.11; H9 -3.68 -1.80 4.05; H10 -3.12 -2.16 1.71; H11 -3.23 -4.05 3.25; H(l) -3.44 -6.27 2.51; H(l) 2.32 -2.07 2.33; H(l) 4.05 2.59 2.37"}, "notes": ["Some of the clean face's values are from a cell of another width."], "run_times": ["a search for a fragment's layers with the learned potential PET-MAD (172 atoms): 1,796 s on 16 vCPUs (AMD EPYC).", "anneals by molecular dynamics, and relaxations with a learned potential, and not DFT (148 atoms): 67 s on one shared H100.", "relaxations with a learned potential, and not DFT, 2 runs (148 to 159 atoms): 2 to 3 s each on one shared H100.", "rev-vdW-DF2 relaxation of a slab in our DFT code, 9 runs (148 to 159 atoms): 180 to 809 s each on 16 vCPUs (AMD EPYC, Intel Xeon).", "rev-vdW-DF2 single point on a slab in our DFT code, with a search for lower electronic states, 4 runs (148 to 159 atoms): 74 to 316 s each on 16 vCPUs (AMD EPYC, Intel Xeon).", "a search for a fragment's poses with the learned potential PET-MAD (123 atoms): 617 s on 16 vCPUs (AMD EPYC).", "a search for a fragment's poses among spectators with the learned potential PET-MAD (159 atoms): 1,487 s on 16 vCPUs (AMD EPYC).", "r²SCAN+rVV10 single point on a slab in our DFT code, with a search for lower electronic states, 2 runs (148 to 159 atoms): 101 to 122 s each on 16 vCPUs (AMD EPYC).", "optB88-vdW single point on a slab in our DFT code, with a search for lower electronic states, 2 runs (148 to 159 atoms): 43 to 44 s each on 16 vCPUs (AMD EPYC).", "RPBE single point on a slab in our DFT code, with a search for lower electronic states, 2 runs (148 to 159 atoms): 35 to 99 s each on 16 vCPUs (AMD EPYC, Intel Xeon).", "rev-vdW-DF2 force constants of an adsorbate by finite differences in our DFT code, 2 runs (159 atoms): 725 to 1,950 s each on 16 vCPUs (AMD EPYC, Intel Xeon)."]}